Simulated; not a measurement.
{"formula": "Mg2CdZn2Se5", "space_group": "Imm2", "property": "lattice thermal conductivity", "of": {"temperature_K": 600}, "method": {"name": "the phonons' Boltzmann equation with three-phonon, four-phonon and isotope scattering, and wave-like tunnelling between branches, on forces from r²SCAN+rVV10", "program": "The DFT code, phono3py 4.13 and FourPhonon 1.3, with our own scripts for the force constants", "known_error": "In our tests near 300 K, some in PBEsol, crystals that were too anharmonic for this method or had imaginary modes came out at 0.3 to 4 times the measured value."}, "notes": ["Mg and Cd are ordered here on sites with like surroundings, over which a real sample may mix them at random. The conductivity is the ordered model's. Scattering by disorder is left out, so the disordered alloy's may be several times lower, above all where it mixes unlike masses.", "An element's sites are numbered in the order in which the structure lists them.", "Wavevectors q are in the reciprocal axes of the conventional cell. After ≡ comes the shortest equivalent one.", "The remaining notes are on the crystal's structure and ground state.", "The gap in r²SCAN+rVV10 is typically 20 to 30% too narrow, by our tests."], "caution": "Some of these results are doubtful; see the notes after them.", "values": {"conductivity_W_per_m_K": null}, "structure": {"cell": {"a": 4.116, "b": 20.595, "c": 5.891}, "sites": [["Mg", "4d", 0, 0.2003, 0], ["Cd", "2a", 0, 0, 0.0048], ["Zn", "4d", 0, 0.4004, 0.0013], ["Se", "2b", 0, 0.5, 0.2265], ["Se", "4d", 0, 0.1029, 0.2705], ["Se", "4d", 0, 0.3035, 0.2442]], "relaxed_in": "r²SCAN+rVV10", "starting_structure": "a calculated one, made by putting other elements into a structure from the Materials Project or the Crystallography Open Database and relaxing it with the learned potential PET-OMat"}, "ground_state": {"method": "r²SCAN+rVV10", "program": "dft", "energy_above_hull_meV_per_atom": 21, "magnetic_order": "none"}, "notes_on_the_results": {"notes": ["The conductivity isn't settled, since in displacements as large as thermal motion's at 600 K the cubic forces are 31.5% of the harmonic ones, and we trust force constants of the lattice at rest only up to 30%. Its phonons' widths are on average 3.1% of their frequencies. The fitted force constants give no imaginary phonon.", "The solution itself came to 2.84 W/(m K), as a mean over directions. That and the figures below may be far off, and count as no values. In our tests, crystals that were too anharmonic mostly came out at 0.4 to 0.9 times their measured conductivities, but CuI at 4 times. The force constants were fitted to the forces in 142 randomly displaced supercells, with Born charges found by perturbation theory with r²SCAN.", "By direction, the solution came to 3.37 W/(m K) along a, 2.21 along b and 2.92 along c.", "The heat capacity is 1.63 MJ/(m³ K). In displacements as large as classical thermal motion's, the cubic forces are 32% of the harmonic ones. The strongest bonds set that figure, which says little of a loosely held atom. Over all the modes, most of which carry little heat, the phonons' widths are on average 3.1% of their frequencies, and would be 1.6% without four-phonon scattering. Four-phonon collisions make 26% of the scattering of those that carry the heat.", "Half of the heat is carried by phonons below 34 cm⁻¹, and nine tenths below 98, in a spectrum that reaches 326 and whose widest gap runs from 231 to 274. Half is carried by free paths of over 43 nm, in modes that hold 0.82% of the heat capacity. Half is carried by phonons that are faster than 2.1 km/s, and half by those that live longer than 20 ps. These medians follow whichever modes still carry the heat, so more scattering can raise them.", "By frequency, in steps of 20 cm⁻¹ from zero, the shares of the heat are 20, 41, 13, 9, 7, 4 and 2%, with 3% above 140. By branch, counted from the lowest at each wavevector, the first 6 carry 26, 26, 16, 4, 3 and 3%, and the other 24 together 24%.", "These are the 8 modes with the largest shares of the heat on this mesh of 990 wavevectors, each with its number of equivalent wavevectors, its frequency, speed and lifetime, and their joint share: branch 3 at q = (0, 1/3, 0), ×2, 23 cm⁻¹, 4.2 km/s, 70 ps, 3.0%; branch 1 at q = (0, 0, 1/11), ×2, 12 cm⁻¹, 2.3 km/s, 190 ps, 2.4%; branch 2 at q = (0, 0, 1/11), ×2, 12 cm⁻¹, 2.4 km/s, 180 ps, 2.2%; branch 3 at q = (0, 0, 1/11), ×2, 21 cm⁻¹, 4.0 km/s, 60 ps, 2.2%; branch 3 at q = (1/15, 0, 0), ×2, 23 cm⁻¹, 4.2 km/s, 50 ps, 2.1%; branch 1 at q = (1/15, 1/3, 0), ×4, 16 cm⁻¹, 2.2 km/s, 100 ps, 2.0%; branch 2 at q = (1/15, 1/3, 0), ×4, 17 cm⁻¹, 2.2 km/s, 90 ps, 1.8%; branch 2 at q = (1/15, 1/3, 1/11), ×8, 24 cm⁻¹, 2.5 km/s, 37 ps, 1.6%. The modes nearest Γ also stand for the longer waves that the mesh misses, so their shares, and those of the lowest frequencies, depend on the mesh. The four-phonon rates are sampled at random, so the lifetime and share of a mode that is scattered mostly that way can be far off.", "It would be 41% higher without four-phonon scattering, 1% higher with one isotope of each element, and 1% lower by relaxation times, which treat every collision as resisting the flow. Tunnelling between modes gives 6% of it, or 0.18 W/(m K), which is left out of the shares of the heat above. Our own correction for the longest sound waves, which phono3py's mesh samples poorly, gives 12% of the conductivity. In grains of 100 nm, whose walls scatter every phonon, it is 1.88 W/(m K), or 66% as much. Of the heat in those grains, tunnelling aside, half is carried below 45 cm⁻¹ and nine tenths below 112, and the lowest three branches carry 52%. With the bulk crystal's tunnelling, the conductivity within such a grain is 2.48 W/(m K) along a, 1.37 along b and 1.80 along c. Tunnelling isn't calculated again for the mean values without four-phonon scattering, with one isotope of each element and in grains, but is held at 0.18 W/(m K).", "By the fitted force constants, the lowest optical mode at Γ is 43 cm⁻¹, moving the atoms mostly along a, with 47% of its kinetic energy on Cd and 44% on Se (22% on Se3 and 20% on Se1); and the lowest mode of the waves that double the cell, at the zone-boundary point q = (0, 0, 1) ≡ (0, 1, 0), is 22 cm⁻¹, moving the atoms mostly along a, with 47% of its kinetic energy on Se (23% on Se2 and 20% on Se1), 31% on Cd and 20% on Zn. Under 40 cm⁻¹ the fit can be off by tens of cm⁻¹, and can hide a weak instability.", "A separate calculation of its harmonic spectrum, by frozen waves, found no imaginary mode at its own wavevectors."]}, "run_times": {"this_property": ["Drawing of randomly displaced supercells: 1 s on 4 vCPUs (Intel Xeon).", "r²SCAN+rVV10 single point, 136 runs: from 9 s (40 atoms, 2×2×2 k-mesh) to 94 s (50 atoms, 24 k-points) on 16 vCPUs (AMD EPYC), summing to 42 min.", "r²SCAN+rVV10 single point, 10 runs (30 atoms, 8 k-points): 25 to 34 s each on 4 vCPUs (AMD EPYC), summing to 5.0 min.", "r²SCAN DFPT permittivity and Born charges with their ground state (10 atoms, 64 k-points, 432-point k-mesh for the density and further k-points of its own for the field's response): 2.0 min on 4 vCPUs (AMD EPYC 9R45).", "phono3py and FourPhonon, phonon Boltzmann transport with three-phonon scattering and randomly sampled four-phonon processes, after a fit of force constants to given forces (10 atoms, 990 three-phonon q-points): 11 min on 16 vCPUs (AMD EPYC).", "Together these used 15 vCPU-hours."]}}